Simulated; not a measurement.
{"formula": "Mg5Au4", "space_group": "P6_3/mcm", "property": "electric field gradients and quadrupole couplings", "method": {"name": "r²SCAN", "program": "dft", "known_error": "In our tests on 74 crystals, 83 quadrupole couplings of various elements lay typically 10% from the measured ones, and within 25% four times in five, though small ones can be far off."}, "notes": ["The gradients are for atoms at rest. Vzz is the tensor's principal value of largest size. A coupling is the size of eQVzz/h, for the isotope's tabulated quadrupole moment Q (Stone, IAEA, INDC(NDS)-0833, 2021). A site's number counts its element's sites in the structure's order. The gradients are calculated with harder PAW data than usual, which can change the gradients at elements other than Au by about a tenth.", "Spin–orbit coupling is left out, which can move the gradients at and beside Au. In our tests it moved some heavy elements' by next to nothing, and Bi's in Bi₂Se₃ by over half."], "caution": "Some of these results are doubtful; see the notes after them.", "structure": {"cell": {"a": 8.15, "c": 5.699}, "sites": [["Mg", "4d", "1/3", "2/3", 0], ["Mg", "6g", 0.291, 0, 0.25], ["Au", "2b", 0, 0, 0], ["Au", "6g", 0.6205, 0, 0.25]], "relaxed_in": "r²SCAN", "starting_structure": "a calculated one from the Alexandria database"}, "values": {"sites": {"Mg1": {"Vzz_1e21_V_per_m2": -0.52, "asymmetry": 0.0, "isotope": "25Mg", "quadrupole_coupling_size_MHz": 2.5, "highest_NQR_line_MHz": 0.751}, "Mg2": {"Vzz_1e21_V_per_m2": -0.92, "asymmetry": 0.72, "isotope": "25Mg", "quadrupole_coupling_size_MHz": 4.41, "highest_NQR_line_MHz": 1.22}}}, "ground_state": {"method": "r²SCAN", "program": "dft", "energy_above_hull_meV_per_atom": 40, "magnetic_order": "none"}, "notes_on_the_results": {"notes": ["At Au2, a coarser mesh of k-points changes the gradient by 24%.", "By Löwdin's projections, Au1's d orbitals hold 9.83 electrons, and dxy + dx²−y² − (dxz + dyz)/2 − dz² is +0.04, with z along the axis of Vzz; Au2's d orbitals hold 9.84 electrons, and dxy + dx²−y² − (dxz + dyz)/2 − dz² is +0.01, with z along the axis of Vzz. These counts move charge from anions to cations, so they compare only between sites with like neighbours, and to about 0.03 electron. A positive imbalance makes Vzz more positive, but uneven p orbitals, which aren't counted, often outweigh it.", "At Mg1 and Mg2, a coarser mesh of k-points may change the gradient by up to a quarter, or by 0.04 × 10²¹ V/m² where it is small."]}, "run_times": {"this_property": ["r²SCAN single point with electric field gradients (18 atoms, 704 k-points, 800 eV cutoff): 45 s on 16 vCPUs (Intel Xeon).", "r²SCAN single point with electric field gradients (18 atoms, 324 k-points, 800 eV cutoff): 90 s on 4 vCPUs (Intel Xeon).", "r²SCAN single point (18 atoms, 324 k-points): 55 s on 4 vCPUs (Intel Xeon).", "Together these used 22 vCPU-minutes."]}}